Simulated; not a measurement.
{"formula": "PdBr2", "space_group": "C2/c", "property": "effective masses", "method": {"name": "r²SCAN+rVV10 without spin–orbit coupling or phonons, as the bare bands' conductivity masses, averaged over each edge's carriers at 300 K", "program": "The DFT code and BoltzTraP2 26.3.1"}, "notes": ["A carrier's mass is the harmonic mean over directions.", "The distance to the next band is the least at one k-point, among the states within 0.1 eV of the edge.", "Coordinates of k are in the reciprocal axes of the conventional cell.", "The remaining notes are on the crystal's structure and ground state.", "A real form can lie above another if it is made at high pressure or temperature. DFT can also misrank two forms, as r²SCAN puts rutile above anatase, and hcp Co above bcc."], "caution": "Some of these results are doubtful; see the notes after them.", "structure": {"cell": {"a": 12.845, "b": 3.918, "c": 6.519, "beta": 101.43}, "sites": [["Pd", "4a", 0, 0, 0], ["Br", "8f", 0.1327, 0.188, 0.3019]], "relaxed_in": "r²SCAN+rVV10", "starting_structure": "a measured one from the Crystallography Open Database"}, "values": {"electron_mass_mₑ": 0.69, "electron_masses_by_direction_mₑ": {"at 15° from the normal to the ab plane": 0.38, "at 15° from a": 0.7, "along b": 3.1}, "electron_density_of_states_mass_mₑ": 1.4, "effective_density_of_conduction_states_at_300_K_per_cm3": 4.3e+19, "conduction_bottom_at": "near k = (0.85, 0.02, −0.53)", "distance_to_the_next_conduction_band_eV": 0.0, "hole_mass_mₑ": 1.7, "hole_masses_by_direction_mₑ": {"along b": 1.1, "at 2° from the normal to the bc plane": 2.2, "at 2° from c": 2.6}, "hole_density_of_states_mass_mₑ": 1.8, "effective_density_of_valence_states_at_300_K_per_cm3": 6.1e+19, "valence_top_at": "Γ", "distance_to_the_next_valence_band_eV": 0.21}, "ground_state": {"method": "r²SCAN+rVV10", "program": "dft", "energy_above_hull_meV_per_atom": 21, "magnetic_order": "none"}, "notes_on_the_results": {"notes": ["The gap of these bands, 0.76 eV, is well under HSE06's with spin–orbit coupling, 1.84, so their edges may be other states than the real ones, or have other shapes.", "The remaining notes are on the crystal's structure and ground state.", "The crystal lies 21 meV per atom above another structure of this formula, one built by analogy with a form of PdI₂, in space group P2_1/c.", "In our tests on compounds of Rh, Ir, Pd, Pt or Au with oxygen or a halogen, so narrow a gap in r²SCAN+rVV10 was typically 45 to 65% narrower than HSE06's, which may itself be too wide."], "on_the_method": {"known_error": "These bands' gap is far from HSE06's, which our tests don't cover, and a light band's mass can then be off by a factor of two or more."}}, "run_times": {"this_property": ["r²SCAN+rVV10 single point with band energies, 2 runs (6 atoms, 128 k-points): 6 s (bands at 1 k-point) and 15 s (bands at 112 k-points) on 4 vCPUs (AMD EPYC).", "r²SCAN+rVV10 single point with band energies, 4 runs (6 atoms, 128 k-points): from 5 s (bands at 320 k-points) to 11 s (bands at 243 k-points) on 16 vCPUs (AMD EPYC), summing to 32 s.", "BoltzTraP2, band interpolation and Boltzmann transport (6 atoms, 5 bands, 605 irreducible k-points): 12 s on 4 vCPUs (AMD EPYC).", "Together these used 11 vCPU-minutes."]}}